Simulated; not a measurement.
{"material": "amorphous SiO₂/largely crystalline HfO₂ with an oxide layer of 50% Nb and 50% Tb", "family": "dipole layers between amorphous silica and largely crystalline hafnia", "design": {"dopant": "Nb", "codopant": "Tb", "share": 50}, "added_cations_1e14_per_cm2": {"Nb": 3.63, "Tb": 3.63}, "method": "Learned potentials made this structure. NEP89 quenched the two films, and PET-MAD relaxed them, and then, with every mass set to 25 u, melted the middle of the stack at 5000 K, held it at 3200 K for 4.5 ps, cooled it to 1400 K in 9 ps and then to 100 K, and relaxed it. r²SCAN in our DFT code at 500 eV (PAW, Γ point, dipole correction) then relaxed it for up to 12 steps, towards 0.12 eV/Å. Atoms tagged 0 stayed where the potentials put them, and those tagged 2 moved as one body. The undoped stacks' and crystalline oxides' values were calculated beforehand in our DFT code, with the same PAW files. A threshold shift is the vacuum step of a blank, which is the same stack with a layer of HfO₂, less this stack's. The learned potential is poor for open 4f shells, so it melted Y in place of Tb, and only the DFT relaxation tells the two apart. There Tb is trivalent, with its 4f electrons held in the core, so their levels are left out of the gap.", "check_against_measurements": "This method missed its check: for six elements, differences between mean shifts were 0.32 V off, where 0.25 was allowed and predicting no change gives 0.44. That supports a large change's direction, and not its size. The other quantities are unchecked. No measured shift was compared for Nb. No measured shift was compared for Tb.", "limits": "There is no silicon channel, gate metal or fixed charge, and the layer was put at the interface by hand. The potentials have no explicit long-range electrostatics. PET-MAD's energies favour large dipoles more than r²SCAN's do, so it probably exaggerates differences between layers. The slab's free faces can set its gap. The melt's height is fixed by an assumed volume for each oxide, which the added thickness mostly repeats.", "note": "This is one small glass. Its step scatters from glass to glass by 0.6 to 1.2 V, depending on the layer, so only the mean of many is a prediction. A state's shares are as our DFT code divides it among the atoms, and another division would give other shares.", "caution": "Some of these results are doubtful; see the notes after them.", "zero_of_the_shifts": "The blank only adds HfO₂ to HfO₂, which should shift nothing, yet its vacuum step lies 0.26 ± 0.05 V from that of the stack with no layer, for an unknown cause. So the zero of these shifts is unsure by about that much, and those from the blank were mostly more negative than the measured ones. This layer's mean shift is negative from the blank and positive from the stack with no layer, so the calculation doesn't show which way it moves a threshold.", "threshold_shift_of_all_cells_V": {"mean": -0.138, "standard_error": 0.072, "cells": 128, "mean_from_the_stack_with_no_layer": 0.127}, "r2SCAN": {"vacuum_step_hafnia_less_silica_eV": -0.158, "slab_gap_eV": 3.497, "highest_filled_state_shares": {"O": 0.96, "Si": 0.0, "Hf": 0.04, "Tb": 0.0, "Nb": 0.0}, "lowest_empty_state_shares": {"O": 0.3, "Si": 0.01, "Hf": 0.03, "Tb": 0.01, "Nb": 0.65}, "threshold_shift_V": -1.537, "largest_force_left_eV_per_angstrom": 0.041, "dopants": {"Nb": {"effective_coordination_number": 4.91, "oxygen_bond_angstrom": 1.939, "share_of_its_oxygens_on_Si": 0.12, "share_of_its_oxygens_on_Hf": 0.59}, "Tb": {"effective_coordination_number": 5.24, "oxygen_bond_angstrom": 2.273, "share_of_its_oxygens_on_Si": 0.37, "share_of_its_oxygens_on_Hf": 0.53}}, "Si_O_Si_bridges": 45, "oxygens_on_one_Si": 6, "O_O_bonds": 0}, "structure_from_the_learned_potentials": {"cell_angstrom": [10.5, 10.5, 30.0], "elements": "O O O O O Si Si O O O O O O O Si O O Si O O O Si Si Si Si O O Si O O O Si O Si O O O O O O O Si O O O Si O Si O O Si Si O O Si O Si O O Si Si O O O Si O Si O O Si O Si O O O O Hf Hf O Hf Hf O O O O O O O O Hf O O Hf Hf O Hf O Hf Hf O O O Hf O Hf Hf O Hf O Hf O O O O Hf O Hf Hf O Hf O Hf O Hf O O O O O O O O O O O O O O O Hf Hf Hf O O O Tb Nb O O O O O O Nb O O Nb O O Tb O Tb O O Tb O Nb O", "tags": "000100001100000111100001011101001111100100100110101111101101001110011110211212212211111222212122211111211222112122121222111211122212112221212112111111111111111111111111", "positions_angstrom": [[8.595, 2.858, 5.462], [7.49, 2.323, 7.773], [4.572, 2.184, 8.057], [4.845, 7.187, 11.062], [8.938, 7.068, 8.714], [7.246, 3.088, 6.364], [4.482, 1.883, 6.468], [7.182, 4.684, 6.646], [7.256, 3.48, 12.022], [3.152, 1.178, 9.814], [0.291, 10.341, 8.127], [3.583, 8.041, 6.01], [9.866, 8.601, 6.421], [5.073, 6.066, 6.575], [10.054, 2.414, 6.065], [9.843, 4.546, 11.755], [1.639, 5.336, 12.575], [4.036, 2.575, 9.554], [2.424, 2.813, 12.842], [5.875, 2.416, 5.784], [7.478, 7.368, 6.612], [3.532, 6.531, 6.615], [8.811, 2.454, 8.695], [5.689, 8.525, 11.007], [6.568, 6.095, 7.149], [8.599, 3.693, 9.688], [2.514, 9.33, 10.851], [3.461, 1.758, 13.549], [2.935, 6.519, 8.135], [3.429, 4.158, 9.868], [10.207, 0.818, 5.727], [3.209, 9.513, 6.598], [3.198, 1.824, 15.141], [10.082, 8.799, 11.899], [0.808, 9.42, 12.778], [3.178, 0.276, 12.974], [9.019, 1.148, 9.628], [2.65, 5.409, 5.801], [6.499, 6.269, 8.77], [5.311, 2.486, 10.573], [4.184, 0.282, 6.223], [2.167, 3.931, 6.342], [1.204, 5.776, 10.089], [8.343, 9.506, 8.24], [10.048, 2.59, 7.675], [7.647, 6.858, 9.728], [5.013, 2.255, 13.172], [9.527, 10.202, 9.137], [7.832, 5.837, 10.948], [0.786, 3.398, 5.638], [1.865, 4.088, 13.701], [2.457, 9.401, 12.499], [9.995, 9.347, 10.406], [4.965, 9.715, 10.147], [0.426, 5.725, 11.543], [2.064, 4.099, 7.976], [3.426, 10.04, 9.687], [3.15, 8.16, 13.259], [1.741, 9.798, 6.003], [8.339, 4.32, 11.148], [8.673, 8.107, 7.445], [3.147, 9.31, 8.2], [10.282, 7.183, 11.836], [6.064, 9.036, 12.556], [7.237, 10.099, 12.963], [3.262, 2.797, 5.937], [2.335, 5.307, 9.047], [7.173, 8.265, 10.364], [6.999, 0.903, 12.027], [6.13, 2.278, 11.95], [8.761, 9.368, 12.729], [0.245, 10.005, 6.537], [3.992, 2.753, 24.471], [0.636, 2.893, 20.838], [3.5, 3.25, 19.903], [1.55, 2.752, 24.531], [7.189, 0.966, 20.438], [2.699, 4.502, 24.106], [9.2, 8.001, 22.517], [10.099, 9.941, 19.13], [0.111, 6.251, 23.007], [9.24, 9.757, 24.467], [3.149, 9.157, 19.527], [0.607, 6.21, 20.895], [0.733, 0.558, 15.309], [3.621, 1.199, 17.769], [10.076, 7.618, 15.079], [9.24, 2.756, 24.47], [6.798, 2.754, 24.524], [2.698, 1.002, 24.105], [6.479, 1.004, 22.706], [8.342, 6.456, 20.354], [7.945, 4.503, 24.098], [4.832, 4.626, 15.726], [1.55, 9.75, 24.53], [0.113, 2.753, 23.001], [9.202, 1.01, 22.513], [10.318, 2.725, 18.92], [4.748, 2.839, 18.432], [8.772, 2.05, 14.943], [5.239, 6.069, 14.174], [5.995, 7.821, 18.913], [2.699, 8.0, 24.107], [6.3, 1.397, 18.697], [9.922, 5.981, 19.056], [5.361, 6.254, 22.997], [6.475, 4.504, 22.707], [7.946, 8.003, 24.099], [5.705, 2.961, 16.381], [2.049, 4.394, 20.57], [3.952, 1.004, 22.519], [7.29, 10.396, 14.528], [6.799, 6.254, 24.523], [3.992, 9.756, 24.477], [7.008, 7.941, 20.656], [3.95, 8.008, 22.52], [1.765, 7.914, 20.439], [7.948, 1.004, 24.097], [1.227, 1.003, 22.715], [0.114, 9.751, 23.0], [8.905, 4.173, 19.536], [7.222, 4.643, 20.552], [3.849, 4.534, 17.476], [5.361, 2.753, 22.998], [5.793, 6.248, 20.913], [0.44, 7.926, 18.906], [9.076, 1.171, 19.725], [1.225, 4.504, 22.72], [1.552, 6.251, 24.538], [3.995, 6.254, 24.474], [6.11, 9.803, 20.958], [6.8, 9.754, 24.525], [0.775, 0.846, 18.322], [0.493, 9.578, 20.863], [9.197, 4.51, 22.515], [3.948, 4.508, 22.517], [9.24, 6.253, 24.478], [6.528, 2.76, 20.99], [1.227, 7.998, 22.718], [7.361, 8.696, 17.618], [5.361, 9.755, 23.001], [4.708, 6.173, 18.613], [5.96, 4.533, 19.0], [6.477, 8.005, 22.708], [5.707, 6.12, 16.7], [5.275, 7.861, 15.351], [1.868, 1.256, 16.547], [8.817, 2.729, 17.369], [0.935, 4.53, 18.934], [0.825, 2.838, 16.866], [3.919, 7.76, 17.248], [5.684, 9.72, 16.903], [7.47, 7.904, 15.682], [8.909, 6.491, 15.91], [8.57, 7.073, 17.79], [8.167, 9.233, 19.498], [9.612, 3.445, 15.761], [3.125, 4.689, 14.498], [0.499, 3.836, 14.437], [9.537, 9.784, 14.999], [8.766, 10.084, 17.081], [3.831, 6.21, 12.621], [8.42, 4.877, 15.028], [2.36, 9.768, 16.754], [7.2, 1.367, 16.488], [9.999, 5.306, 16.973], [3.804, 9.583, 17.853], [3.047, 6.296, 19.859]]}, "structure_after_r2SCAN": {"cell_angstrom": [10.5, 10.5, 30.0], "elements": "O O O O O Si Si O O O O O O O Si O O Si O O O Si Si Si Si O O Si O O O Si O Si O O O O O O O Si O O O Si O Si O O Si Si O O Si O Si O O Si Si O O O Si O Si O O Si O Si O O O O Hf Hf O Hf Hf O O O O O O O O Hf O O Hf Hf O Hf O Hf Hf O O O Hf O Hf Hf O Hf O Hf O O O O Hf O Hf Hf O Hf O Hf O Hf O O O O O O O O O O O O O O O Hf Hf Hf O O O Tb Nb O O O O O O Nb O O Nb O O Tb O Tb O O Tb O Nb O", "tags": "000100001100000111100001011101001111100100100110101111101101001110011110211212212211111222212122211111211222112122121222111211122212112221212112111111111111111111111111", "positions_angstrom": [[8.595, 2.858, 5.462], [7.49, 2.323, 7.773], [4.572, 2.184, 8.057], [4.854, 7.294, 10.951], [8.938, 7.068, 8.714], [7.246, 3.088, 6.364], [4.482, 1.883, 6.468], [7.182, 4.684, 6.646], [7.332, 3.496, 11.98], [3.158, 1.217, 9.81], [0.291, 10.341, 8.127], [3.583, 8.041, 6.01], [9.866, 8.601, 6.421], [5.073, 6.066, 6.575], [10.054, 2.414, 6.065], [9.895, 4.588, 11.723], [1.729, 5.417, 12.494], [4.049, 2.606, 9.55], [2.619, 2.936, 12.702], [5.875, 2.416, 5.784], [7.478, 7.368, 6.612], [3.532, 6.531, 6.615], [8.811, 2.454, 8.695], [5.72, 8.614, 10.948], [6.568, 6.095, 7.149], [8.637, 3.722, 9.658], [2.552, 9.373, 10.832], [3.588, 1.855, 13.461], [2.935, 6.519, 8.135], [3.439, 4.184, 9.849], [10.207, 0.818, 5.727], [3.209, 9.513, 6.598], [3.361, 1.992, 15.041], [10.131, 8.833, 11.879], [0.842, 9.524, 12.732], [3.22, 0.387, 12.899], [9.022, 1.149, 9.622], [2.65, 5.409, 5.801], [6.499, 6.269, 8.77], [5.366, 2.55, 10.509], [4.184, 0.282, 6.223], [2.167, 3.931, 6.342], [1.181, 5.802, 10.035], [8.343, 9.506, 8.24], [10.048, 2.59, 7.675], [7.645, 6.875, 9.722], [5.155, 2.248, 13.094], [9.527, 10.202, 9.137], [7.859, 5.865, 10.942], [0.786, 3.398, 5.638], [2.032, 4.17, 13.599], [2.493, 9.509, 12.474], [10.035, 9.34, 10.375], [5.009, 9.811, 10.09], [0.472, 5.768, 11.519], [2.064, 4.099, 7.976], [3.448, 10.084, 9.666], [3.204, 8.297, 13.252], [1.741, 9.798, 6.003], [8.398, 4.356, 11.122], [8.673, 8.107, 7.445], [3.147, 9.31, 8.2], [10.344, 7.225, 11.832], [6.104, 9.113, 12.502], [7.302, 10.171, 12.872], [3.262, 2.797, 5.937], [2.335, 5.307, 9.047], [7.2, 8.302, 10.324], [7.087, 0.918, 11.853], [6.221, 2.295, 11.856], [8.798, 9.407, 12.66], [0.245, 10.005, 6.537], [4.222, 3.005, 24.298], [0.851, 3.141, 20.668], [3.718, 3.515, 19.768], [1.78, 3.004, 24.358], [7.407, 1.207, 20.294], [2.93, 4.753, 23.933], [9.43, 8.253, 22.344], [10.303, 10.159, 18.979], [0.341, 6.503, 22.834], [9.47, 10.008, 24.294], [3.389, 9.392, 19.421], [0.821, 6.456, 20.726], [0.938, 0.742, 15.196], [3.828, 1.424, 17.652], [10.233, 7.817, 14.908], [9.47, 3.008, 24.297], [7.028, 3.005, 24.351], [2.929, 1.253, 23.932], [6.71, 1.256, 22.533], [8.563, 6.693, 20.181], [8.176, 4.755, 23.925], [4.997, 4.834, 15.619], [1.78, 10.002, 24.357], [0.343, 3.005, 22.828], [9.432, 1.262, 22.34], [10.515, 2.963, 18.777], [4.964, 3.075, 18.321], [8.962, 2.152, 14.819], [5.373, 6.254, 14.046], [6.23, 8.04, 18.751], [2.929, 8.252, 23.934], [6.509, 1.626, 18.557], [10.143, 6.216, 18.88], [5.591, 6.506, 22.824], [6.705, 4.756, 22.534], [8.176, 8.254, 23.926], [5.888, 3.193, 16.255], [2.252, 4.658, 20.413], [4.182, 1.256, 22.346], [7.36, 10.562, 14.407], [7.029, 6.506, 24.35], [4.222, 10.008, 24.304], [7.236, 8.178, 20.501], [4.181, 8.259, 22.347], [1.976, 8.162, 20.289], [8.179, 1.256, 23.924], [1.458, 1.254, 22.542], [0.345, 10.003, 22.827], [9.12, 4.412, 19.359], [7.441, 4.888, 20.382], [4.037, 4.765, 17.359], [5.592, 3.005, 22.825], [6.014, 6.49, 20.74], [0.666, 8.17, 18.742], [9.285, 1.396, 19.567], [1.456, 4.756, 22.547], [1.782, 6.503, 24.365], [4.225, 6.506, 24.301], [6.331, 10.044, 20.783], [7.03, 10.006, 24.352], [1.001, 1.058, 18.21], [0.714, 9.825, 20.697], [9.427, 4.761, 22.342], [4.178, 4.759, 22.344], [9.47, 6.504, 24.306], [6.724, 3.008, 20.805], [1.458, 8.25, 22.545], [7.584, 8.894, 17.464], [5.591, 10.006, 22.828], [4.914, 6.416, 18.476], [6.186, 4.776, 18.829], [6.707, 8.256, 22.535], [5.9, 6.336, 16.551], [5.437, 8.087, 15.222], [2.037, 1.443, 16.462], [8.971, 2.928, 17.231], [1.151, 4.774, 18.761], [0.982, 3.031, 16.749], [4.13, 7.996, 17.13], [5.898, 9.954, 16.786], [7.643, 8.095, 15.537], [9.084, 6.671, 15.731], [8.796, 7.279, 17.607], [8.388, 9.445, 19.336], [9.753, 3.604, 15.627], [3.273, 4.814, 14.386], [0.669, 3.871, 14.302], [9.699, 10.02, 14.862], [8.978, 10.294, 16.939], [3.885, 6.36, 12.583], [8.602, 5.039, 14.856], [2.58, 9.982, 16.652], [7.33, 1.543, 16.352], [10.175, 5.489, 16.784], [4.034, 9.829, 17.748], [3.254, 6.535, 19.713]]}, "notes_on_the_results": {"known_limit": "Where our DFT code holds a lanthanide's 4f shell in the core, it uses pslibrary's PAW files with an added f projector. That projector was set by agreement with VASP, so a repeat in VASP isn't wholly independent. "}, "run_times": ["melt and quench of 2 cells with the learned potential PET-MAD, 64 runs (168 atoms): 2,110 to 5,756 s each on 4 vCPUs (AMD EPYC, Intel Xeon).", "r²SCAN relaxation in our DFT code, 128 runs (168 atoms): 141 to 1,227 s each on 16 vCPUs (AMD EPYC, Intel Xeon).", "HSE06 single point in our DFT code, 4 runs (168 atoms): 643 to 1,823 s each on 16 vCPUs (AMD EPYC, Intel Xeon)."]}